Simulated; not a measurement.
{"formula": "AuAsTe4", "space_group": "C2/m", "property": "Mössbauer parameters", "of": {"nucleus": "197Au"}, "method": {"name": "r²SCAN+rVV10", "program": "dft", "known_error": "Those of linear gold(I) were 11 to 38% too small, and those of square-planar gold(III) up to 1.9 mm/s off, most of all where the measured one is near zero."}, "notes": ["Spin–orbit coupling is left out, which can move the gradients at and beside Au and Te. In our tests it moved some heavy elements' by next to nothing, and Bi's in Bi₂Se₃ by over half."], "values": {"sites": {"Au": {"isomer_shift_mm_per_s": null, "quadrupole_splitting_mm_per_s": 0.23, "Vzz_1e21_V_per_m2": 2.17, "asymmetry": 0.25, "Vzz_axis": "at 83° to its shortest bond (to Te)"}}}, "structure": {"cell": {"a": 12.725, "b": 4.216, "c": 7.134, "beta": 123.71}, "sites": [["Au", "2a", 0, 0, 0], ["As", "2d", 0, 0.5, 0.5], ["Te", "4i", 0.1483, 0, 0.4748], ["Te", "4i", 0.352, 0, 0.013]], "relaxed_in": "r²SCAN+rVV10", "starting_structure": "a calculated one from the Alexandria database"}, "ground_state": {"method": "r²SCAN+rVV10", "program": "dft", "energy_above_hull_meV_per_atom": 46, "magnetic_order": "none"}, "notes_on_the_results": {"notes": ["The parameters are for atoms at rest. Velocities are for the γ ray of 77.3 keV. The splitting has the sign of eQVzz, for the ground level's tabulated quadrupole moment Q of +547 mb (Stone, IAEA, INDC(NDS)-0833, 2021).", "At Au the isomer shift comes out as +1.14 mm/s.", "By Löwdin's projections in the DFT code, Au's d orbitals hold 9.60 electrons, and dxy + dx²−y² − (dxz + dyz)/2 − dz² is −0.02, with z along the axis of Vzz. These counts move charge from anions to cations, so they compare only between sites with like neighbours, and to about 0.03 electron. A positive imbalance makes Vzz more positive, but uneven p orbitals, which aren't counted, often outweigh it.", "The isomer shift is against a source in Pt, from the density at the nucleus by a straight line that is fitted to the measured shifts of 12 sites. It misses those by nearly a fifth of their range, so the shift isn't given as a value."]}, "run_times": {"this_property": ["r²SCAN+rVV10 single point with electric field gradients (6 atoms, 2,560 k-points): 82 s on 16 vCPUs (Intel Xeon).", "r²SCAN+rVV10 single point with electric field gradients on a coarser k-mesh as a check (6 atoms, 1,215 k-points): 3.5 min on 4 vCPUs (Intel Xeon).", "r²SCAN+rVV10 single point (6 atoms, 576 k-points): 13 s on 16 vCPUs (AMD EPYC).", "Together these used 39 vCPU-minutes."]}}